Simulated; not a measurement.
{"material": "NiGe on GaN(0001)", "family": "contacts to nitride semiconductors", "design": {"semiconductor": "GaN", "face": "(0001)", "contact": "NiGe"}, "name": "NiGe on GaN(0001)", "semiconductor": "GaN", "semiconductor_face": "(0001)", "contact": "NiGe", "contact_structure": "MnP type", "contact_space_group": "Pnma", "spin": "none, so any magnetic order is left out", "terminating_element": null, "segregated_element": null, "method": "Periodic cells of alternating semiconductor and contact, each with two interfaces and its own orientation of the contact, which takes the strain. The learned potential PET-MAD chose each cell's endings and arrangement. Our DFT code then relaxed all but the semiconductor's middle in r²SCAN (PAW, 480 eV). A barrier joins r²SCAN's Fermi level to the bulk's HSE06 band edges through the electrostatic potential in that middle, with spin–orbit coupling in the valence edge. It is the named face's, and the interface energy is the mean of that face's and the opposite one's. The interface energy is against the bulk semiconductor and the strained contact, whose strain energy is the learned potential's, at the chemical potentials given, and against the pure element for any added atoms. A relaxation has settled once its forces are under 0.12 eV/Å and the next step promises under 0.03 eV, or once they are under 0.35 eV/Å and two steps have gained under 0.03 eV.", "check_against_measurements": {"summary": "This method failed its comparison with measurements on such contacts. Against published electron barriers of 13 contacts on GaN and AlN, it was 1.16 eV off (root mean square), though studies of n-type and p-type layers differ by more than that among themselves. Within one study, the difference between two contacts was 1.00 eV off, which is worse than the 0.42 eV of predicting none. AlGaN₂, BN, most compounds and interface energies are unchecked. That comparison came before the search was made to favour stoichiometric faces, and a rerun of most of its cases was still worse than predicting none. The calculated gaps of GaN and AlN are 3.15 and 5.61 eV, against a measured 3.43 (Liu et al., MRS Proceedings) and 6.02 (Physical Review B 82, 075208, 2010). So these values are this method's, and aren't known to be a real contact's.", "properties": {}}, "notes": ["on this polar face the barrier is rough, as the potential's slope in the semiconductor's middle is followed in a straight line to the face", "every interface is clean and at 0 K; the search lets the outer 3 to 4 Å of each crystal mix, which for a reactive metal can take up most or all of the contact, as that may be only 11 Å thick", "the search is short and can miss the lowest arrangement, and the barriers have no image lowering or band bending", "the k-mesh is shifted to leave out the zone's centre, so states at a band's very edge aren't sampled; a negative barrier means that the Fermi level lies in the band, and its size is rough", "VASP supplied the band edges' small steps from the k-mesh to the true extrema, and the spin–orbit shift", "the search could add or remove outer atoms, so the element that meets the contact needn't be the one that usually ends this face"], "electron_barrier_eV": 1.02, "hole_barrier_eV": 2.14, "hse06_band_gap_eV": 3.15, "interface_energy_J_per_m2": 1.71, "values_are": "means over the cells", "cells_without_a_result": 0, "barrier_standard_error_eV": 0.22, "barrier_standard_error_is": "from these cells' scatter", "chemical_potentials_against_the_elements_eV": {"Ga": -0.65, "N": -0.65, "Ni": -0.26, "Ge": -0.26}, "cells": [{"contact_face": "(011)", "contact_strains_percent": [4.0, -5.5], "area_angstrom2": 35.2, "formula": "Ga40Ge20N36Ni20", "electron_barrier_eV": 1.23, "hole_barrier_eV": 1.92, "interface_energy_J_per_m2": 1.61, "rough_electron_barrier_at_the_opposite_face_eV": 0.92, "k_mesh": [6, 4, 1], "largest_force_eV_per_angstrom": 0.079, "relaxation_settled": true, "thickest_mixed_layer_angstrom": 0.0, "contact_atoms": 40, "contact_atoms_over_3.6_angstrom_from_the_semiconductors": 30, "structure_from_the_learned_potential": {"lattice_angstrom": [[0.0, 5.523, 0.0], [-6.377, 0.0, 0.0], [-1.988, 1.847, 40.786]], "species": ["Ni", "Ni", "Ge", "Ge", "Ge", "Ge", "Ni", "Ni", "Ni", "Ni", "Ga", "Ga", "Ga", "Ga", "N", "N", "N", "N", "Ga", "Ga", "Ga", "Ga", "N", "N", "N", "N", "Ga", "Ga", "Ga", "Ga", "N", "N", "N", "N", "Ga", "Ga", "Ga", "Ga", "N", "N", "N", "N", "Ga", "Ga", "Ga", "Ga", "N", "N", "N", "N", "Ga", "Ga", "Ga", "Ga", "N", "N", "N", "N", "Ga", "Ga", "Ga", "Ga", "N", "N", "N", "N", "Ga", "Ga", "Ga", "Ga", "N", "N", "N", "N", "Ga", "Ga", "Ga", "Ga", "N", "N", "N", "N", "Ga", "Ga", "Ga", "Ga", "Ge", "Ge", "Ge", "Ge", "Ni", "Ni", "Ni", "Ni", "Ge", "Ge", "Ge", "Ge", "Ni", "Ni", "Ni", "Ni", "Ge", "Ge", "Ge", "Ge", "Ni", "Ni", "Ni", "Ni", "Ge", "Ge", "Ge", "Ge", "Ni", "Ni"], "cartesian_positions_angstrom": [[-6.007, 4.085, -16.962], [-2.821, 1.425, -16.963], [-1.522, 5.232, -16.151], [-4.709, 0.274, -16.148], [-3.099, 3.085, -15.206], [-6.289, 2.428, -15.206], [-1.796, 1.295, -14.328], [-4.985, 4.215, -14.323], [-4.411, 1.346, -14.128], [-1.223, 4.17, -14.125], [-3.092, 5.359, -12.826], [-6.274, 0.162, -12.824], [-1.645, 2.67, -12.493], [-4.834, 2.838, -12.488], [-3.169, 5.5, -10.784], [-6.354, 0.026, -10.781], [-1.605, 2.74, -10.611], [-4.796, 2.777, -10.605], [-1.572, 4.629, -10.084], [-4.771, 4.646, -10.058], [-3.202, 1.792, -10.032], [-0.003, 1.81, -10.006], [-1.585, 4.61, -8.13], [-4.778, 4.615, -8.115], [-3.192, 1.83, -8.101], [0.0, 1.835, -8.084], [-1.597, 2.768, -7.462], [-4.781, 2.768, -7.457], [-3.18, 5.518, -7.446], [-6.374, 5.518, -7.441], [-3.185, -0.002, -5.509], [-4.781, 2.763, -5.515], [0.001, -0.002, -5.505], [-1.595, 2.764, -5.518], [-4.78, 4.602, -4.86], [0.0, 1.844, -4.865], [-1.592, 4.601, -4.859], [-3.187, 1.842, -4.864], [-4.783, 4.602, -2.917], [0.0, 1.841, -2.917], [-1.594, 4.602, -2.917], [-3.188, 1.841, -2.917], [-3.188, 0.0, -2.277], [-4.783, 2.761, -2.277], [0.0, 0.0, -2.277], [-1.594, 2.761, -2.277], [-3.188, 0.0, -0.32], [-4.783, 2.761, -0.32], [0.0, 0.0, -0.32], [-1.594, 2.761, -0.32], [-4.783, 4.602, 0.32], [0.0, 1.841, 0.32], [-1.594, 4.602, 0.32], [-3.188, 1.841, 0.32], [-4.783, 4.602, 2.277], [0.0, 1.841, 2.277], [-1.594, 4.602, 2.277], [-3.188, 1.841, 2.277], [-3.188, 0.0, 2.917], [-4.783, 2.761, 2.917], [0.0, 0.0, 2.917], [-1.594, 2.761, 2.917], [-3.192, -0.001, 4.876], [-4.784, 2.76, 4.881], [-0.002, 0.0, 4.874], [-1.595, 2.76, 4.88], [-4.786, 4.605, 5.501], [-0.001, 1.837, 5.507], [-1.596, 4.604, 5.499], [-3.189, 1.838, 5.505], [-1.597, 4.606, 7.46], [-4.793, 4.61, 7.464], [-3.19, 1.833, 7.474], [-6.377, 1.834, 7.476], [-4.782, 2.774, 8.073], [-1.595, 2.77, 8.072], [-3.193, 5.507, 8.095], [-0.01, 5.514, 8.11], [-1.592, 2.776, 10.031], [-4.772, 2.79, 10.033], [-3.196, 5.489, 10.065], [-0.029, 5.51, 10.097], [-3.174, 1.83, 10.6], [-6.376, 1.858, 10.62], [-4.8, 4.612, 10.769], [-1.617, 4.58, 10.794], [-3.425, 1.662, 13.009], [-6.017, 1.918, 13.046], [-4.915, 4.886, 13.409], [-1.717, 4.365, 13.455], [-3.62, 3.284, 14.635], [-0.406, 0.425, 14.663], [-6.201, 3.319, 14.89], [-2.999, 0.376, 14.892], [-1.725, 2.177, 15.688], [-4.903, 1.511, 15.803], [-0.127, 4.909, 16.721], [-3.322, 4.304, 16.712], [-5.213, 3.182, 17.534], [-2.027, 0.518, 17.505], [-1.446, 3.24, 17.871], [-4.63, 0.427, 17.937], [-3.337, 2.171, 18.743], [-0.164, 1.518, 18.739], [-1.809, 4.931, 19.622], [-4.992, 4.267, 19.653], [-0.527, 3.19, 20.492], [-3.708, 0.494, 20.5], [-3.116, 3.255, 20.848], [0.068, 0.43, 20.838], [-5.025, 2.173, 21.702], [-1.835, 1.507, 21.703], [-3.482, 4.927, 22.601], [-0.296, 4.278, 22.597], [-2.192, 3.194, 23.428], [-5.382, 0.488, 23.424]]}, "structure_relaxed_in_r2scan": {"lattice_angstrom": [[0.0, 5.523, 0.0], [-6.377, 0.0, 0.0], [-2.057, 1.827, 40.674]], "species": ["Ni", "Ni", "Ge", "Ge", "Ge", "Ge", "Ni", "Ni", "Ni", "Ni", "Ga", "Ga", "Ga", "Ga", "N", "N", "N", "N", "Ga", "Ga", "Ga", "Ga", "N", "N", "N", "N", "Ga", "Ga", "Ga", "Ga", "N", "N", "N", "N", "Ga", "Ga", "Ga", "Ga", "N", "N", "N", "N", "Ga", "Ga", "Ga", "Ga", "N", "N", "N", "N", "Ga", "Ga", "Ga", "Ga", "N", "N", "N", "N", "Ga", "Ga", "Ga", "Ga", "N", "N", "N", "N", "Ga", "Ga", "Ga", "Ga", "N", "N", "N", "N", "Ga", "Ga", "Ga", "Ga", "N", "N", "N", "N", "Ga", "Ga", "Ga", "Ga", "Ge", "Ge", "Ge", "Ge", "Ni", "Ni", "Ni", "Ni", "Ge", "Ge", "Ge", "Ge", "Ni", "Ni", "Ni", "Ni", "Ge", "Ge", "Ge", "Ge", "Ni", "Ni", "Ni", "Ni", "Ge", "Ge", "Ge", "Ge", "Ni", "Ni"], "cartesian_positions_angstrom": [[-5.912, 4.111, -16.916], [-2.73, 1.421, -16.897], [-1.442, 5.208, -16.105], [-4.638, 0.318, -16.109], [-3.05, 3.103, -15.129], [-6.244, 2.437, -15.159], [-1.755, 1.288, -14.332], [-4.942, 4.24, -14.319], [-4.35, 1.343, -14.068], [-1.157, 4.192, -14.048], [-3.05, 5.342, -12.835], [-6.23, 0.202, -12.82], [-1.7, 2.652, -12.502], [-4.954, 2.838, -12.503], [-3.181, 5.497, -10.773], [-6.366, 0.021, -10.76], [-1.634, 2.732, -10.606], [-4.828, 2.781, -10.605], [-1.584, 4.622, -10.102], [-4.783, 4.644, -10.069], [-3.234, 1.789, -10.052], [-0.029, 1.807, -10.013], [-1.597, 4.607, -8.124], [-4.789, 4.613, -8.105], [-3.211, 1.829, -8.1], [-0.016, 1.834, -8.076], [-1.615, 2.765, -7.476], [-4.796, 2.766, -7.468], [-3.191, 5.516, -7.46], [-6.386, 5.514, -7.454], [-3.191, -0.001, -5.508], [-4.789, 2.764, -5.512], [-0.006, -0.002, -5.503], [-1.604, 2.764, -5.517], [-4.786, 4.603, -4.869], [-0.008, 1.844, -4.874], [-1.599, 4.601, -4.868], [-3.194, 1.842, -4.873], [-4.783, 4.602, -2.917], [0.0, 1.841, -2.917], [-1.594, 4.602, -2.917], [-3.188, 1.841, -2.917], [-3.188, 0.0, -2.277], [-4.783, 2.761, -2.277], [0.0, 0.0, -2.277], [-1.594, 2.761, -2.277], [-3.188, 0.0, -0.32], [-4.783, 2.761, -0.32], [0.0, 0.0, -0.32], [-1.594, 2.761, -0.32], [-4.783, 4.602, 0.32], [0.0, 1.841, 0.32], [-1.594, 4.602, 0.32], [-3.188, 1.841, 0.32], [-4.783, 4.602, 2.277], [0.0, 1.841, 2.277], [-1.594, 4.602, 2.277], [-3.188, 1.841, 2.277], [-3.188, 0.0, 2.917], [-4.783, 2.761, 2.917], [0.0, 0.0, 2.917], [-1.594, 2.761, 2.917], [-3.181, 0.004, 4.866], [-4.773, 2.766, 4.87], [0.008, 0.006, 4.864], [-1.584, 2.765, 4.87], [-4.778, 4.611, 5.509], [0.011, 1.842, 5.516], [-1.584, 4.61, 5.508], [-3.178, 1.843, 5.513], [-1.574, 4.614, 7.454], [-4.776, 4.617, 7.457], [-3.165, 1.84, 7.464], [-6.353, 1.841, 7.469], [-4.757, 2.78, 8.091], [-1.569, 2.778, 8.089], [-3.173, 5.51, 8.11], [0.01, 5.524, 8.136], [-1.554, 2.792, 10.033], [-4.731, 2.797, 10.032], [-3.171, 5.496, 10.058], [0.0, 5.534, 10.108], [-3.13, 1.835, 10.619], [-6.34, 1.888, 10.665], [-4.773, 4.619, 10.795], [-1.591, 4.597, 10.828], [-3.354, 1.623, 13.009], [-5.89, 1.996, 13.075], [-4.926, 4.899, 13.378], [-1.718, 4.363, 13.438], [-3.674, 3.268, 14.583], [-0.391, 0.423, 14.631], [-6.244, 3.324, 14.92], [-3.012, 0.328, 14.888], [-1.76, 2.155, 15.662], [-4.906, 1.502, 15.803], [-0.195, 4.913, 16.718], [-3.397, 4.266, 16.694], [-5.304, 3.172, 17.533], [-2.116, 0.488, 17.494], [-1.523, 3.245, 17.878], [-4.706, 0.401, 17.961], [-3.41, 2.147, 18.707], [-0.25, 1.51, 18.698], [-1.852, 4.929, 19.611], [-5.035, 4.236, 19.65], [-0.576, 3.182, 20.496], [-3.755, 0.471, 20.502], [-3.146, 3.251, 20.796], [0.041, 0.411, 20.786], [-5.053, 2.164, 21.651], [-1.87, 1.489, 21.638], [-3.472, 4.91, 22.589], [-0.281, 4.271, 22.587], [-2.188, 3.168, 23.34], [-5.374, 0.487, 23.356]]}}, {"contact_face": "(110)", "contact_strains_percent": [0.7, -4.8], "area_angstrom2": 35.2, "formula": "Ga36Ge18N36Ni18", "electron_barrier_eV": 0.8, "hole_barrier_eV": 2.35, "interface_energy_J_per_m2": 1.81, "rough_electron_barrier_at_the_opposite_face_eV": 1.3, "k_mesh": [6, 4, 1], "largest_force_eV_per_angstrom": 0.09, "relaxation_settled": true, "thickest_mixed_layer_angstrom": 0.0, "contact_atoms": 36, "contact_atoms_over_3.6_angstrom_from_the_semiconductors": 25, "structure_from_the_learned_potential": {"lattice_angstrom": [[0.0, 5.523, 0.0], [-6.377, 0.0, 0.0], [-1.05, 1.908, 37.297]], "species": ["Ni", "Ni", "Ge", "Ge", "Ni", "Ni", "Ni", "Ge", "Ge", "N", "N", "N", "N", "Ga", "Ga", "Ga", "Ga", "N", "N", "N", "N", "Ga", "Ga", "Ga", "Ga", "N", "N", "N", "N", "Ga", "Ga", "Ga", "Ga", "N", "N", "N", "N", "Ga", "Ga", "Ga", "Ga", "N", "N", "N", "N", "Ga", "Ga", "Ga", "Ga", "N", "N", "N", "N", "Ga", "Ga", "Ga", "Ga", "N", "N", "N", "N", "Ga", "Ga", "Ga", "Ga", "N", "N", "N", "N", "Ga", "Ga", "Ga", "Ga", "N", "N", "N", "N", "Ga", "Ga", "Ga", "Ga", "Ni", "Ge", "Ge", "Ni", "Ni", "Ge", "Ge", "Ni", "Ni", "Ge", "Ge", "Ni", "Ni", "Ge", "Ge", "Ni", "Ni", "Ge", "Ge", "Ni", "Ni", "Ge", "Ge", "Ni", "Ni", "Ge", "Ge"], "cartesian_positions_angstrom": [[-3.7, -0.046, -15.088], [-0.63, 2.77, -14.604], [-1.554, 5.108, -14.103], [-5.236, 4.303, -13.836], [-3.059, 3.446, -13.703], [-6.28, 0.628, -12.813], [-3.411, 0.258, -12.608], [-1.672, 2.121, -12.486], [-4.663, 2.25, -12.43], [-6.371, 0.045, -10.815], [-3.198, 0.034, -10.701], [-1.583, 2.718, -10.664], [-4.771, 2.752, -10.6], [-1.579, 4.631, -10.182], [-4.801, 4.642, -10.124], [-6.368, 1.802, -9.988], [-3.177, 1.818, -9.943], [-1.587, 4.6, -8.168], [-4.788, 4.606, -8.134], [-6.375, 1.838, -8.064], [-3.182, 1.844, -8.037], [-3.182, 5.5, -7.473], [-0.004, 5.508, -7.466], [-4.785, 2.78, -7.448], [-1.585, 2.785, -7.45], [-3.186, -0.007, -5.518], [-4.782, 2.765, -5.503], [-0.001, -0.003, -5.514], [-1.591, 2.768, -5.505], [-4.781, 4.604, -4.866], [0.001, 1.84, -4.869], [-1.593, 4.605, -4.863], [-3.186, 1.839, -4.874], [-4.783, 4.602, -2.917], [0.0, 1.841, -2.917], [-1.594, 4.602, -2.917], [-3.188, 1.841, -2.917], [-3.188, 0.0, -2.277], [-4.783, 2.761, -2.277], [0.0, 0.0, -2.277], [-1.594, 2.761, -2.277], [-3.188, 0.0, -0.32], [-4.783, 2.761, -0.32], [0.0, 0.0, -0.32], [-1.594, 2.761, -0.32], [-4.783, 4.602, 0.32], [0.0, 1.841, 0.32], [-1.594, 4.602, 0.32], [-3.188, 1.841, 0.32], [-4.783, 4.602, 2.277], [0.0, 1.841, 2.277], [-1.594, 4.602, 2.277], [-3.188, 1.841, 2.277], [-3.188, 0.0, 2.917], [-4.783, 2.761, 2.917], [0.0, 0.0, 2.917], [-1.594, 2.761, 2.917], [-3.187, -0.004, 4.88], [-4.788, 2.761, 4.882], [-0.001, -0.0, 4.878], [-1.594, 2.762, 4.881], [-4.785, 4.604, 5.501], [-0.004, 1.836, 5.506], [-1.591, 4.603, 5.505], [-3.189, 1.84, 5.491], [-3.192, 1.84, 7.452], [-4.784, 4.607, 7.468], [-0.01, 1.831, 7.481], [-1.586, 4.604, 7.479], [-1.61, 2.761, 8.072], [-4.784, 2.763, 8.063], [-3.186, 0.003, 8.078], [-6.37, 5.515, 8.116], [-4.796, 2.755, 10.008], [-3.178, 0.002, 10.032], [-1.624, 2.768, 10.059], [-6.353, 5.511, 10.128], [-6.379, 1.845, 10.657], [-3.268, 1.804, 10.695], [-1.596, 4.632, 10.734], [-4.742, 4.578, 10.745], [-1.773, 2.683, 12.266], [-5.92, 2.999, 12.952], [-3.413, 4.183, 12.97], [-4.009, 1.867, 13.632], [-1.026, 4.604, 13.719], [-1.734, 1.306, 14.119], [-5.548, 0.273, 14.511], [-3.266, 5.29, 15.06], [-6.338, 2.529, 15.241], [-4.038, 3.077, 15.668], [-1.42, 4.135, 16.044], [-2.214, 1.849, 16.498], [-5.481, 4.613, 16.664], [-6.305, 1.296, 17.214], [-3.621, 0.285, 17.449], [-4.469, 2.533, 18.022], [-1.34, 5.26, 18.134], [-2.128, 2.988, 18.592], [-5.888, 4.08, 19.055], [-0.316, 1.84, 19.608], [-3.558, 4.584, 19.478], [-4.372, 1.259, 19.997], [-1.744, 0.214, 20.523], [-2.506, 2.459, 20.937], [-5.828, 5.293, 21.148], [-0.318, 3.06, 21.737], [-3.945, 4.022, 21.779]]}, "structure_relaxed_in_r2scan": {"lattice_angstrom": [[0.0, 5.523, 0.0], [-6.377, 0.0, 0.0], [-1.185, 1.939, 37.292]], "species": ["Ni", "Ni", "Ge", "Ge", "Ni", "Ni", "Ni", "Ge", "Ge", "N", "N", "N", "N", "Ga", "Ga", "Ga", "Ga", "N", "N", "N", "N", "Ga", "Ga", "Ga", "Ga", "N", "N", "N", "N", "Ga", "Ga", "Ga", "Ga", "N", "N", "N", "N", "Ga", "Ga", "Ga", "Ga", "N", "N", "N", "N", "Ga", "Ga", "Ga", "Ga", "N", "N", "N", "N", "Ga", "Ga", "Ga", "Ga", "N", "N", "N", "N", "Ga", "Ga", "Ga", "Ga", "N", "N", "N", "N", "Ga", "Ga", "Ga", "Ga", "N", "N", "N", "N", "Ga", "Ga", "Ga", "Ga", "Ni", "Ge", "Ge", "Ni", "Ni", "Ge", "Ge", "Ni", "Ni", "Ge", "Ge", "Ni", "Ni", "Ge", "Ge", "Ni", "Ni", "Ge", "Ge", "Ni", "Ni", "Ge", "Ge", "Ni", "Ni", "Ge", "Ge"], "cartesian_positions_angstrom": [[-3.678, -0.066, -15.052], [-0.617, 2.733, -14.584], [-1.514, 5.044, -14.127], [-5.241, 4.298, -13.825], [-3.073, 3.436, -13.693], [-6.283, 0.63, -12.822], [-3.34, 0.303, -12.618], [-1.69, 2.084, -12.48], [-4.679, 2.228, -12.429], [-6.379, 0.041, -10.784], [-3.203, 0.04, -10.693], [-1.594, 2.718, -10.67], [-4.779, 2.745, -10.601], [-1.589, 4.632, -10.184], [-4.805, 4.643, -10.135], [-6.378, 1.801, -9.99], [-3.184, 1.82, -9.94], [-1.593, 4.599, -8.164], [-4.791, 4.606, -8.135], [-6.38, 1.84, -8.06], [-3.186, 1.845, -8.03], [-3.187, 5.5, -7.476], [-0.008, 5.507, -7.473], [-4.79, 2.779, -7.451], [-1.589, 2.783, -7.451], [-3.188, -0.006, -5.515], [-4.785, 2.766, -5.5], [-0.003, -0.003, -5.513], [-1.593, 2.769, -5.5], [-4.784, 4.606, -4.87], [-0.001, 1.841, -4.874], [-1.595, 4.606, -4.867], [-3.189, 1.84, -4.878], [-4.783, 4.602, -2.917], [0.0, 1.841, -2.917], [-1.594, 4.602, -2.917], [-3.188, 1.841, -2.917], [-3.188, 0.0, -2.277], [-4.783, 2.761, -2.277], [0.0, 0.0, -2.277], [-1.594, 2.761, -2.277], [-3.188, 0.0, -0.32], [-4.783, 2.761, -0.32], [0.0, 0.0, -0.32], [-1.594, 2.761, -0.32], [-4.783, 4.602, 0.32], [0.0, 1.841, 0.32], [-1.594, 4.602, 0.32], [-3.188, 1.841, 0.32], [-4.783, 4.602, 2.277], [0.0, 1.841, 2.277], [-1.594, 4.602, 2.277], [-3.188, 1.841, 2.277], [-3.188, 0.0, 2.917], [-4.783, 2.761, 2.917], [0.0, 0.0, 2.917], [-1.594, 2.761, 2.917], [-3.17, -0.001, 4.872], [-4.767, 2.766, 4.876], [0.021, 0.001, 4.87], [-1.573, 2.764, 4.875], [-4.764, 4.609, 5.511], [0.021, 1.836, 5.506], [-1.569, 4.61, 5.503], [-3.169, 1.842, 5.493], [-3.151, 1.84, 7.442], [-4.745, 4.613, 7.475], [0.039, 1.828, 7.467], [-1.544, 4.614, 7.463], [-1.558, 2.765, 8.056], [-4.74, 2.761, 8.074], [-3.137, 0.005, 8.095], [-6.334, 5.518, 8.141], [-4.718, 2.757, 10.011], [-3.098, 0.008, 10.054], [-1.527, 2.773, 9.993], [-6.301, 5.514, 10.152], [-6.32, 1.862, 10.697], [-3.143, 1.839, 10.679], [-1.533, 4.585, 10.795], [-4.672, 4.587, 10.732], [-1.898, 2.697, 12.461], [-5.995, 2.921, 12.977], [-3.545, 4.165, 13.014], [-4.061, 1.873, 13.776], [-1.073, 4.585, 13.73], [-1.779, 1.224, 14.184], [-5.623, 0.252, 14.553], [-3.356, 5.262, 15.095], [-6.424, 2.52, 15.259], [-4.122, 3.089, 15.768], [-1.52, 4.095, 16.072], [-2.32, 1.799, 16.531], [-5.593, 4.598, 16.709], [-6.403, 1.273, 17.232], [-3.753, 0.282, 17.502], [-4.592, 2.526, 18.089], [-1.461, 5.259, 18.161], [-2.235, 2.99, 18.605], [-6.013, 4.075, 19.089], [-0.442, 1.836, 19.606], [-3.662, 4.562, 19.522], [-4.481, 1.245, 20.044], [-1.865, 0.23, 20.558], [-2.612, 2.47, 20.95], [-5.945, 5.304, 21.164], [-0.416, 3.078, 21.751], [-4.068, 4.013, 21.817]]}}], "notes_on_the_results": {"known_limit": "This design's search didn't favour stoichiometric faces.", "notes": ["the chemical potentials given are in the middle of the range that the two crystals allow; the search could add or remove atoms at those, as if from a reservoir, and the interface energy includes what that gained; had the two crystals been their only source, with pure elements left over, the same cells would give about 2.0 J/m², or less if those elements reacted in turn"]}, "run_times": ["structure search with the learned potential PET-MAD, 2 runs (108 to 116 atoms): 533 to 725 s each on 16 vCPUs (AMD EPYC).", "r²SCAN relaxation in our DFT code, 2 runs (108 to 116 atoms): 99 to 117 s each on 16 vCPUs (AMD EPYC).", "r²SCAN single point in our DFT code (116 atoms): 487 s on 16 vCPUs (AMD EPYC).", "r²SCAN single point in our DFT code (108 atoms): 98 s on 16 vCPUs (AMD EPYC)."]}